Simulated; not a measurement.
{"formula": "RbV2Br6", "space_group": "C2/m", "property": "magnetic moments under pressure", "method": {"name": "r²SCAN+U+rVV10 (U = 1 eV on V), from cells of slightly less and more volume with the shape and atoms relaxed, at 0 K", "program": "dft", "known_error": "In our tests of r²SCAN on three strongly magnetic metals, the net moment's fall with pressure was within 12% of the measured one in two of them, but three times too small in YFe₂, and in 29 crystals whose d ln m/d ln V was 1 or more, another meta-GGA found no magnetic order in half, and typically differed by a factor of two in the rest."}, "notes": ["The remaining notes are on the crystal's structure and ground state.", "r²SCAN+U+rVV10 can choose the wrong magnetic order, or give one to a crystal that really has none.", "With a U, an order of the d orbitals can distort a crystal far more than it really does."], "caution": "The crystal's structure or ground state is in some doubt; see the notes after the results.", "structure": {"cell": {"a": 6.68, "b": 11.587, "c": 7.568, "beta": 90.44}, "sites": [["Rb", "2a", 0, 0, 0], ["V", "4h", 0, 0.3329, 0.5], ["Br", "4i", 0.373, 0, 0.3018], ["Br", "8j", 0.183, 0.1827, 0.6947]], "relaxed_in": "r²SCAN+U+rVV10 (U = 1 eV on V)", "starting_structure": "a calculated one from the Alexandria database"}, "values": {"log_moment_slope_with_log_volume": 0.05, "hydrostatic_bulk_modulus_GPa": 17.0}, "ground_state": {"method": "r²SCAN+U+rVV10", "program": "dft", "energy_above_hull_meV_per_atom": 43, "magnetic_order": "ferromagnetic", "kind_of_order_is_decided_in_this_method": false}, "notes_on_the_results": {"notes": ["With 2% less and more volume (steps of 0.02 in ln V), and the shape and atoms relaxed, in the same magnetic order, the pressure changes by +0.36 and −0.32 GPa, which is a bulk modulus of 17.0 GPa. Each 1% of volume changes a by 0.09%, b by 0.11% and c by 0.80%, and the angles too.", "The integral of the spin density's size, which is 0.61 μB per atom, changes by −0.09% when squeezed and by +0.09% when stretched, so d ln m/d ln V is 0.05. The net moment doesn't change.", "The remaining notes are on the crystal's structure and ground state.", "The crystal's structure is within 0.1 Å of space group P-31m.", "The crystal's relaxation began in space group P-31m with 9 atoms in the primitive cell, and didn't keep that symmetry.", "The magnetic order is undecided, since the lowest states are too close to rank with confidence.", "The crystal comes out as a metal with its U, which suits insulators: a U favours moments, and an order of charges or orbitals that would open a gap can be missed."]}, "run_times": {"this_property": ["r²SCAN+U+rVV10 relaxation in a fixed cell, 9 runs (9 atoms, 300 k-points, spin-polarised): from 16 s (1 step) to 70 s (4 steps) on 16 vCPUs, summing to 6.0 min."]}}